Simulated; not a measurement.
{"formula": "C10H6Br6HgN2", "space_group": "C2/m", "property": "relaxed structure and formation energy", "method": {"name": "r²SCAN+rVV10", "program": "dft", "known_error": "On molecular and organic crystals with hydrogen in our tests, none with a Hubbard U, it put 14 formation energies 0.1 eV per atom below their measured enthalpies, and made volumes 5% too small, on average. Its competing phases and elements may have used any of our builds. Put on one zero, their energies agreed within 0.13 meV per atom in nine of ten, but about one magnetic run in fifty ended in another state."}, "notes": ["The values with spin–orbit coupling rest on a further run, with no atom moved. All the others leave it out.", "The hull is built from a list of measured and predicted phases of these elements, in the same method. Most of those were relaxed by a learned potential and then loosely by DFT, which in a few left the potential's cell as it was.", "The formation energy leaves out zero-point energy, which matters with so much hydrogen.", "An organic compound can lie far above the hull and still keep, since its bonds change only over high barriers.", "The groups are judged by their atoms' distances, and leave out bonds to metals.", "A label such as Hg1 counts that element's sites, in the structure's order.", "Our list of phases has no other structure of this formula, so none was compared.", "The gap in r²SCAN+rVV10 is typically 20 to 30% too narrow, by our tests."], "structure": {"cell": {"a": 20.134, "b": 20.606, "c": 3.912, "beta": 100.02}, "sites": [["Hg", "2a", 0, 0, 0], ["Hg", "2b", 0, 0.5, 0], ["C", "4g", 0, 0.2463, 0], ["C", "4i", 0.2503, 0, 0.88], ["C", "8j", 0.0537, 0.3488, 0.1653], ["C", "8j", 0.0548, 0.2815, 0.1687], ["C", "8j", 0.1548, 0.0563, 0.0324], ["C", "8j", 0.218, 0.0574, 0.9361], ["N", "4g", 0, 0.3809, 0], ["N", "4i", 0.1244, 0, 0.0737], ["H", "4g", 0, 0.1938, 0], ["H", "4i", 0.2987, 0, 0.7945], ["H", "8j", 0.0955, 0.3776, 0.2967], ["H", "8j", 0.1278, 0.1004, 0.0712], ["Br", "4h", 0, 0.0959, 0.5], ["Br", "4i", 0.3994, 0, 0.4221], ["Br", "8j", 0.1316, 0.2376, 0.406], ["Br", "8j", 0.2399, 0.3626, 0.1288]], "relaxed_in": "r²SCAN+rVV10", "before_relaxation": {"source": "a measured one from the Crystallography Open Database", "space_group": "P-1", "cell": {"a": 4, "b": 14.637, "c": 14.682, "alpha": 86.84, "beta": 84.25, "gamma": 82.92}, "sites": [["Hg", "1a", 0, 0, 0], ["Hg", "1h", 0.5, 0.5, 0.5], ["C", "2i", 0.017, 0.8932, 0.7922], ["C", "2i", 0.075, 0.8283, 0.7279], ["C", "2i", 0.169, 0.2392, 0.7497], ["C", "2i", 0.189, 0.3284, 0.7692], ["C", "2i", 0.218, 0.7405, 0.7464], ["C", "2i", 0.249, 0.7864, 0.8998], ["C", "2i", 0.289, 0.2177, 0.661], ["C", "2i", 0.303, 0.7209, 0.8382], ["C", "2i", 0.328, 0.3909, 0.7104], ["C", "2i", 0.43, 0.278, 0.6017], ["N", "2i", 0.105, 0.8723, 0.8795], ["N", "2i", 0.446, 0.364, 0.6263], ["H", "2i", 0.0768, 0.1945, 0.7945], ["H", "2i", 0.0876, 0.0447, 0.2239], ["H", "2i", 0.2592, 0.694, 0.6998], ["H", "2i", 0.317, 0.7714, 0.9617], ["H", "2i", 0.3427, 0.4536, 0.7288], ["H", "2i", 0.4778, 0.7409, 0.4597], ["Br", "2i", 0.0254, 0.3672, 0.8908], ["Br", "2i", 0.0466, 0.1419, 0.3913], ["Br", "2i", 0.1785, 0.4158, 0.4006], ["Br", "2i", 0.2724, 0.0957, 0.6244], ["Br", "2i", 0.4111, 0.9063, 0.0983], ["Br", "2i", 0.4958, 0.3983, 0.1257]]}}, "values": {"formation_energy_eV_per_atom": -0.007, "energy_above_hull_meV_per_atom": 281, "cohesive_energy_eV_per_atom": 4.42, "band_gap_eV": 2.8, "gap_is_direct": false, "least_direct_gap_eV": 2.83, "density_g_per_cm3": 3.47, "volume_Å3_per_atom": 15.98, "magnetic_order": "none", "formation_energy_with_spin_orbit_eV_per_atom": -0.005, "band_gap_with_spin_orbit_eV": 2.76, "least_direct_gap_with_spin_orbit_eV": 2.79, "covalent_groups_of_non_metals_per_formula_unit": {"C5H3Br2N": 2}, "dimensions_of_bonding": 1, "is_polar": false, "nearest_neighbours_Å": {"C–H": 1.08, "C–N": 1.33, "C–C": 1.39, "C–Br": 1.89, "Hg–N": 2.45, "H–Br": 2.7, "Hg–Br": 2.76}, "neighbours": {"Hg1 and Hg2": "2 N at 2.45 to 2.47 Å (180° apart) and 4 Br at 2.76 to 2.83 Å", "C1 and C2": "1 H at 1.08 Å and 2 C at 1.39 Å (C–C–C 117°)", "C3 and C5": "1 H at 1.08 Å, 1 N at 1.33 Å and 1 C at 1.39 Å (N–C–C 121°)", "C4 and C6": "2 C at 1.39 Å (120° apart) and 1 Br at 1.89 Å", "N1 and N2": "2 C at 1.33 Å (121° apart) and 1 Hg at 2.45 to 2.47 Å", "H1, H2, H3 and H4": "1 C at 1.08 Å", "Br1": "2 Hg at 2.78 Å (89° apart)", "Br2": "3 H (1 at 2.70 and 2 at 2.75 Å) (bonded to other atoms) and 2 Hg at 2.76 and 2.83 Å (Hg–Br–Hg 89°)", "Br3 and Br4": "1 C at 1.89 Å"}, "shortest_distances_of_other_pairs_Å": {"Hg–Hg": 3.91}, "lowest_mixture_of_other_formulas": [{"formula": "NH4Br3", "space_group": "Pnma", "share_of_atoms": 0.4, "formation_energy_eV_per_atom": -0.467, "structure_is_by_analogy": true}, {"formula": "C", "share_of_atoms": 0.4}, {"formula": "HgBr2", "space_group": "Cmc2_1", "share_of_atoms": 0.12, "formation_energy_eV_per_atom": -0.542, "structure_is_from": "the Materials Project"}, {"formula": "NH4Br", "space_group": "P-43m", "share_of_atoms": 0.06, "formation_energy_eV_per_atom": -0.6, "structure_is_from": "the Materials Project"}, {"formula": "N2", "space_group": "P4_2/mnm", "share_of_atoms": 0.02, "formation_energy_eV_per_atom": -0.047, "structure_is_from": "the Materials Project"}], "energy_above_that_mixture_meV_per_atom": 281}, "measured": ["The calculation began from the structure of COD 7202782 (Hu et al., CrystEngComm, 2007, doi:10.1039/b701907f)."], "notes_on_the_results": {"notes": ["DFT reaches this structure both by itself and after a learned potential has taken the relaxation's first steps. No distortion of lower symmetry was looked for, except any that an order of spins or orbitals brings, so the crystal may be unstable against one.", "Its volume ends 6% smaller than in the measured structure from which it began. The calculation leaves out thermal and zero-point expansion.", "The crystal's relaxation began in space group P-1 with 50 atoms in the primitive cell, and ended within 0.03 Å of the higher symmetry of space group C2/m.", "Through its 2 N and 4 Br, each Hg shares edges with 2 Hg. That count leaves out C.", "The strongest bonds, judged by their lengths, form chains, and the shortest contact between those is H–Br at 2.70 Å. Between atoms other than H it is C–Br at 3.36 Å.", "The formation energy is relative to solid Hg, graphite, N₂ molecules, H₂ molecules and solid Br₂.", "No moments survive from a start with parallel spins.", "The band gap is indirect, from the zone-boundary point k = (0, 1, 0) to a point near k = (0.54, 0, −0.43). The least direct gap lies at the zone-boundary point k = (0, 1, 0). Here k is in the reciprocal axes of the conventional cell."]}, "run_times": {"relaxation_and_ground_state": ["The learned potential PET-MAD, first guess at the structure, which DFT may not use (50 atoms): 34 s on 4 vCPUs (Intel Xeon).", "r²SCAN+rVV10 single point, 3 runs (50 atoms): from 10 s (8 k-points) to 20 s (12 k-points, spin-polarised) on 16 vCPUs (AMD EPYC), summing to 46 s.", "r²SCAN+rVV10 relaxation, 4 runs (50 atoms): from 12 s (12 k-points, 2 steps) to 39 s (12 k-points, 10 steps) on 16 vCPUs (AMD EPYC), summing to 1.7 min.", "r²SCAN+rVV10 single point with band energies, 2 runs (50 atoms, 12 k-points): 13 s (bands at 22 k-points) and 26 s (bands at 51 k-points) on 16 vCPUs (AMD EPYC).", "r²SCAN+rVV10+SOC single point with band energies (50 atoms, 8 k-points, bands at 11 k-points): 33 s on 16 vCPUs (AMD EPYC).", "Together these used 61 vCPU-minutes."]}}